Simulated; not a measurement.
{"formula": "Nb3P", "space_group": "P4_2/n", "property": "phonon-limited electrical resistivity", "method": {"name": "Harmonic phonons and their coupling to the electrons by linear response in PBEsol, without spin–orbit coupling, and then the Boltzmann equation, whose result our own script scales to the converged plasma energy", "program": "dft", "known_error": "In our tests on 16 compounds, which were without spin–orbit coupling, it gave 0.45 to 1.6 times the measured resistivities, and typically 0.75 times."}, "notes": ["The mesh of phonons stands for a supercell 14 Å wide. The electrons' smearing of 0.4 eV, with which the phonons were calculated, can hide a weak charge-density wave. For the sums over the Fermi surface, the phonons and their coupling were interpolated onto a much denser mesh.", "The resistivity that is given without an axis is the inverse of the conductivity's mean over directions, the mean free path is a mean too, and the plasma energy a root mean square.", "The mean free path isn't scaled to the converged plasma energy, and its convergence with the mesh for the Fermi surface wasn't checked. With an eighth of the points on the mesh for the Fermi surface, the resistivity comes out within 1%, and the wire's differs by under 1%. The full mesh's density of states is within 3% of the converged one. The phonons' own mesh wasn't refined. At q = (0.5, 0, 0), q = (0.5, 0, 0.5), q = (0.5, 0.5, 0) and q = (0.5, 0.5, 0.5) in the reciprocal axes of the cell that is given, where a distortion would double the primitive cell, the phonons are merely interpolated, so an instability there could be missed.", "In our tests on 19 superconductors, which were without spin–orbit coupling, λ in PBEsol missed the value inferred from experiment by a factor of 1.4 on average.", "It's in PBEsol since the DFT code's linear response in r²SCAN, as we've set it up, could have outlasted the time that we give a run."], "caution": "Some of these results are doubtful; see the notes after them.", "values": {"resistivity_300K_microohm_cm": 150, "resistivity_by_axis_300K_microohm_cm": {"a": 140, "c": 160}, "resistivity_rise_300K_percent_per_K": 0.37, "resistivity_77K_microohm_cm": 20, "resistivity_of_8nm_wire_along_best_of_three_axes_300K_microohm_cm": 170, "current_weighted_mean_free_path_300K_nm": 1.8, "drude_lifetime_300K_fs": 8.2, "electronic_thermal_conductivity_by_wiedemann_franz_300K_W_per_m_K": 5.0, "plasma_energy_eV": 2.0, "plasma_energy_by_axis_eV": {"a": 2.1, "c": 1.9}, "root_mean_square_fermi_speed_1e6_m_per_s": 0.19, "states_of_both_spins_at_fermi_level_per_eV_per_atom": 0.7, "electron_phonon_coupling_lambda": 0.52, "transport_electron_phonon_coupling": 0.53, "phonon_energy_below_which_half_of_the_transport_coupling_lies_meV": 20, "phonon_energy_below_which_half_of_the_resistivity_at_77K_lies_meV": 17}, "structure": {"origin_choice": 2, "cell": {"a": 10.14, "c": 5.115}, "sites": [["Nb", "8g", 0.0364, 0.5587, 0.2383], ["Nb", "8g", 0.1048, 0.2371, 0.0169], ["Nb", "8g", 0.1534, 0.664, 0.7239], ["P", "8g", 0.0431, 0.2255, 0.5211]], "relaxed_in": "r²SCAN", "starting_structure": "a calculated one from the Materials Project"}, "ground_state": {"method": "r²SCAN", "program": "dft", "energy_above_hull_meV_per_atom": 0, "magnetic_order": "none"}, "notes_on_the_results": {"notes": ["The values aren't for the structure given, but for the one to which it relaxes again in PBEsol, where its volume is 2.5% smaller.", "In μΩ cm, the resistivity is 1207 times the transport coupling, λ_tr, over the square of the plasma energy in eV, times 0.94 for how fully 300 K excites the phonons, and times 0.99 for the rest: the current favours the states that scatter least, and the bands change within kT of the Fermi level. The rise with temperature and the value at 77 K are by Ziman's formula, which at 77 K lay 10 to 80% above the full Boltzmann equation in our tests.", "The mean free path is so short that a real crystal's resistivity would begin to saturate, below the value given. The wire is a square one along a, the best of three directions at right angles, whose walls scatter every electron diffusely. Wires in other directions may differ: in our two tests on cubic metals, they gave up to 7% more in NiAl, and about twice as much in ReO₃."]}, "run_times": {"this_property": ["PBEsol single point (32 atoms, 24 k-points): 14 s on 4 vCPUs (AMD EPYC).", "PBEsol single point (32 atoms, 180 k-points): 14 s on 16 vCPUs (AMD EPYC).", "PBEsol relaxation (32 atoms, 72 k-points, 7 steps): 23 s on 16 vCPUs (AMD EPYC).", "PBEsol DFPT electron–phonon coupling with its ground state, Boltzmann resistivity and Eliashberg equations (32 atoms, 32 k-points, 4-point q-mesh, 864-point fine k- and q-mesh): 2.7 h on 60 vCPUs (Intel Xeon).", "Together these used 164 vCPU-hours."]}}